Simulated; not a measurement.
{"material": "amorphous Ni₅₉Al₂₂Nb₁₂W₇", "nominal_atomic_percent": {"Al": 22.0, "Nb": 12.0, "Ni": 59.0, "W": 7.0}, "how_its_cells_were_made": "The learned potential PET-MAD-S 1.6 cooled 6 melts of about 100 atoms (starting temperature 2000 to 2300 K) at 22 to 25 K/ps, with its pressure corrected to DFT's, to 45% of their starting temperature, and then to 300 K in a few ps. VASP, in r²SCAN at one k-point, without spin, then relaxed each glass's atoms and volume at 0 K. So fast a quench leaves more disorder than a real glass has, and the composition may really crystallise or unmix.", "cell": "Number 5 of 6. One cell's values scatter about the glass's.", "atoms_in_the_cell": {"Al": 22, "Nb": 12, "Ni": 59, "W": 7}, "structure": {"method": "A learned potential's quench, relaxed in r²SCAN by VASP.", "cubic_cell_side_angstrom": 10.794, "positions_angstrom": {"Al": [[9.33, 8.5, 9.17], [1.96, 3.67, 8.4], [9.22, 7.46, 5.05], [6.16, 3.79, 2.92], [5.69, 0.38, 7.21], [4.22, 5.62, 3.25], [2.92, 1.2, 7.34], [7.27, 5.82, 0.63], [5.32, 5.11, 5.68], [8.0, 9.9, 5.61], [8.93, 10.7, 1.85], [9.99, 5.44, 8.97], [5.47, 7.52, 10.12], [0.3, 4.34, 6.24], [3.72, 0.74, 4.73], [6.49, 7.57, 5.46], [6.4, 1.3, 4.46], [3.33, 5.87, 9.71], [9.07, 2.75, 7.81], [3.6, 7.62, 1.62], [8.74, 2.21, 0.01], [9.99, 2.37, 2.49]], "Nb": [[6.34, 3.46, 7.83], [4.01, 10.13, 9.18], [3.96, 7.29, 7.35], [9.16, 4.6, 3.94], [8.27, 5.31, 6.6], [10.45, 0.41, 8.69], [1.32, 2.96, 0.81], [6.0, 3.13, 0.2], [2.21, 10.07, 1.2], [0.8, 1.5, 4.69], [10.71, 8.17, 2.73], [6.11, 7.84, 2.64]], "Ni": [[8.11, 7.89, 7.17], [2.49, 5.37, 1.33], [2.06, 1.43, 9.6], [3.04, 8.15, 10.09], [4.82, 2.42, 6.3], [7.19, 1.41, 9.05], [4.02, 4.6, 7.65], [4.16, 3.4, 4.28], [10.24, 9.09, 7.02], [9.43, 2.79, 5.43], [7.56, 1.52, 6.44], [0.05, 0.88, 0.36], [9.77, 0.61, 6.35], [9.94, 4.38, 0.42], [1.31, 7.45, 0.85], [7.51, 1.88, 2.28], [7.03, 3.51, 5.19], [2.07, 9.8, 3.99], [5.07, 1.44, 2.56], [1.36, 9.87, 9.72], [4.91, 5.5, 0.99], [4.64, 1.87, 8.95], [0.63, 2.12, 7.21], [6.24, 6.32, 7.61], [6.97, 5.78, 4.02], [1.15, 5.15, 10.21], [2.57, 1.3, 2.71], [8.36, 8.89, 3.42], [1.99, 6.84, 3.2], [1.75, 6.03, 7.75], [8.65, 6.62, 2.49], [9.73, 6.84, 0.28], [0.33, 0.12, 2.63], [10.73, 2.92, 9.51], [8.63, 10.6, 10.3], [4.21, 9.88, 2.87], [0.64, 7.5, 9.42], [1.27, 10.53, 6.4], [3.55, 9.72, 6.41], [3.89, 1.08, 0.47], [6.65, 10.36, 2.74], [10.43, 9.24, 0.5], [1.95, 8.63, 7.9], [5.66, 5.18, 9.53], [4.93, 9.44, 0.66], [8.86, 0.81, 4.06], [8.22, 4.06, 1.77], [5.62, 9.78, 4.96], [5.84, 8.85, 7.37], [0.14, 5.55, 2.13], [8.19, 10.34, 7.91], [10.43, 9.74, 4.67], [7.75, 6.77, 9.35], [6.64, 9.51, 9.49], [10.39, 6.7, 7.03], [8.01, 4.19, 9.54], [3.54, 3.62, 10.23], [2.49, 3.09, 5.92], [0.27, 6.06, 4.56]], "W": [[3.9, 7.89, 4.57], [2.68, 5.56, 5.43], [1.67, 4.06, 3.47], [6.42, 0.51, 0.47], [7.83, 8.51, 0.72], [3.75, 3.32, 1.84], [1.41, 8.08, 5.64]]}}, "density": {"method": "The volume that VASP's r²SCAN gave after the learned potential's quench.", "known_error": "Against 31 measured amorphous metals it was 3% high on average, and its root-mean-square error in a change was 9%.", "g_per_cm3": 8.53}, "resistivity": {"method": "Calculated by the Kubo–Greenwood formula, in r²SCAN without spin, by our plane-wave PAW DFT code, at 500 eV on a shifted 3×3×3 mesh. The formula's delta function is broadened to a half-width of 0.1 eV at 1/e of its height. The conductivity is averaged over the axes. The structure is VASP's relaxed one, with no thermal motion, so the temperature enters only by the Fermi function. Spin–orbit coupling, localisation beyond the cell, and a real sample's impurities, voids and surfaces are left out.", "known_error": "It narrowly missed our bar on 93 measured amorphous metals with under 40% of Mn, Fe and Co. It was about 10% low on average, and the root-mean-square error of the logarithm was 26% (32% among films), against 53% for one constant. By a split made afterwards, the 71 that are based on transition metals give 21% against 28%, with 83% of clearly different pairs in the right order, where our bar is 85%. All ten that measure over 300 µΩ cm came out at 0.4 to 0.7 of that. Only one of the 93 held nitrogen, and none was a boride or phosphide of an early transition metal.", "at_300_k_microohm_cm": 157.0, "at_other_broadenings_microohm_cm": {"0.05 eV": 162.0, "0.2 eV": 153.0, "0.4 eV": 150.0}, "notes_on_the_results": {"cautions": ["Among the checked alloys that were calculated at 100 to 200 µΩ cm, one constant did as well as this method (22%), so a small difference from another such alloy may not be real."]}}, "density_of_states": {"method": "Our sums over the same levels, in r²SCAN without spin, by our plane-wave PAW DFT code, each broadened by exp(−x²/s²) with s = 0.15 eV, and counting both spins.", "known_error": "It wasn't checked against measurements. A measured Sommerfeld coefficient is larger than the bare one, by the electrons' coupling to vibrations and spins.", "at_the_fermi_level_per_ev_and_atom": 0.68}, "run_times": ["r²SCAN ground state and Kubo–Greenwood sums in our DFT code (100 atoms): 186 s on 16 vCPUs (AMD EPYC)."]}